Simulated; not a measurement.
{"formula": "CaZr(SO4)3", "space_group": "R3c", "property": "spin–orbit splittings at the band edges", "method": {"name": "r²SCAN with spin–orbit coupling", "program": "dft", "known_error": "In our tests on 11 semiconductors with no atom heavier than tellurium, r²SCAN's split-off energies were typically 5% under the measured ones (in Carrier and Wei, arXiv:cond-mat/0403409), while its gaps are usually too narrow, and its spin splittings have had only one test against measurement (Sakano et al., arXiv:1205.3005)."}, "notes": ["The bands, and so the gap, were made self-consistent with spin–orbit coupling, with no atom moved.", "The remaining notes are on the crystal's structure and ground state.", "The gap in r²SCAN is typically 20 to 30% too narrow, by our tests."], "values": {"r²SCAN_gap_without_the_coupling_eV": 4.71, "r²SCAN_gap_with_the_coupling_eV": 4.69, "valence_top_at": "Γ", "conduction_bottom_at": "Γ", "valence_spin_splitting_meV": 0, "valence_spin_splitting_coefficient_α_eV_Å": "under 0.05", "conduction_spin_splitting_meV": 0, "conduction_spin_splitting_coefficient_α_eV_Å": "under 0.05"}, "structure": {"cell": {"a": 8.993, "c": 23.618}, "sites": [["Ca", "6a", 0, 0, -0.0044], ["Zr", "6a", 0, 0, 0.2075], ["S", "18b", 0.0682, 0.3731, 0.2728], ["O", "18b", 0.0283, 0.2073, 0.5582], ["O", "18b", 0.0747, 0.2132, 0.2585], ["O", "18b", 0.0958, 0.4373, 0.6237], ["O", "18b", 0.1906, 0.4527, 0.3218]], "relaxed_in": "r²SCAN", "starting_structure": "a calculated one from the Materials Project"}, "ground_state": {"method": "r²SCAN", "program": "dft", "energy_above_hull_meV_per_atom": 2, "magnetic_order": "none"}, "notes_on_the_results": {"notes": ["Without the coupling, neither edge is a threefold level that lies clear of the other bands, so no split-off energy is given.", "Spins at the valence edge: the band's two branches lie within 1 meV of each other. Near Γ they have no splitting that is linear in k, or one with a coefficient under 0.05 eV Å. The fit gives about 0.005, which is too small to be resolved here.", "Spins at the conduction edge: the band's two branches lie within 1 meV of each other. Near Γ they have no splitting that is linear in k, or one with a coefficient under 0.05 eV Å. The fit gives about 0.008, which is too small to be resolved here."]}, "run_times": {"this_property": ["r²SCAN+SOC single point with band energies (34 atoms, 16 k-points, with a search for the band edges over many further k-points): 82 s on 16 vCPUs (AMD EPYC)."]}}